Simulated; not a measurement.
{"formula": "CaAl4", "space_group": "I4/mmm", "property": "vacancy", "of": {"defect": "Al vacancy", "site": ["Al", "4e", 0, 0, 0.3862], "charge": 0}, "method": {"name": "r²SCAN supercell, relaxed in a fixed cell", "program": "dft", "known_error": "In 25 pure metals the vacancy's energy was 0.3 eV from the measured one on average and up to 1.1 eV off; no alloy or metallic compound was checked, and of magnetic compounds only two oxides, whose O vacancies were 0.3 and 0.9 eV too high."}, "notes": ["It is in a supercell of 50 atoms that repeats every 9.7 Å.", "Its cell was run without spin, so no moment was looked for.", "In the compound the chemical potential of Al is at most its element's, and wherever it is lower, the vacancy costs less by as much.", "An element's sites are numbered in the order in which the structure lists them."], "structure": {"cell": {"a": 4.335, "c": 11.195}, "sites": [["Ca", "2a", 0, 0, 0], ["Al", "4d", 0, 0.5, 0.25], ["Al", "4e", 0, 0, 0.3862]], "relaxed_in": "r²SCAN", "starting_structure": "a calculated one from the Materials Project"}, "values": {"formation_energy_with_its_atom_put_in_its_element_eV": 0.59, "the_same_with_no_atom_moved_eV": 0.92, "element_as": "fcc Al (space group Fm-3m)", "change_of_net_moment_muB": null}, "ground_state": {"method": "r²SCAN", "program": "dft", "energy_above_hull_meV_per_atom": 0, "magnetic_order": "none"}, "notes_on_the_results": {"notes": ["Of the sites that DFT relaxed, the cheapest is Al2. The energy with no atom moved is rough, since it adds the gain by relaxing as found on the relaxation's coarser k-points.", "Relaxing moves the nearest atoms: 5 Al by 0.20 to 0.31 Å inwards.", "The final run's finer k-points lowered the vacancy's energy by 0.09 eV, which is included. A learned potential (PET-OMat) gave DFT its first guesses, and found no other low minimum by pushing the atoms around this vacancy. From the undistorted crystal, DFT reached the same energy. Also relaxed: Al1, 0.10 eV higher (its largest move is Al's 0.37 Å)."]}, "run_times": {"this_property": ["The learned potential PET-OMat, relaxations of a supercell with a vacancy (49 atoms, 2 defect positions): 30 s on 16 vCPUs (AMD EPYC).", "r²SCAN relaxation in a fixed cell, 5 runs (18 k-points): from 28 s (49 atoms, 4 steps) to 36 s (49 atoms, 5 steps) on 16 vCPUs (AMD EPYC), summing to 2.6 min.", "r²SCAN single point, 5 runs: from 12 s (5 atoms, 1,440 k-points) to 2.4 min (49 atoms, 144 k-points) on 16 vCPUs (AMD EPYC), summing to 5.6 min.", "r²SCAN single point (5 atoms, 180 k-points): 8 s on 4 vCPUs (AMD EPYC).", "Together these used 2.3 vCPU-hours.", "Its runs, timed or not, include those on the perfect crystal, but not any shared ones behind its element's energy."]}}